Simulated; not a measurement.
{"formula": "Nb3Si2", "space_group": "P4/mbm", "property": "surface energy and work function", "of": {"face": "(1 1 0)", "terminations": ["half a plane of Si, with Nb at 0.43 Å beneath it as cut", "half a plane of Si, with Nb2Si2 at 1.21 Å beneath it as cut"]}, "method": {"name": "r²SCAN on a slab", "program": "dft", "known_error": "In our r²SCAN tests, work functions were 0.2 eV too low on average and up to 0.7 (37 faces of 16 crystals), and five elements' mean surface energies within 21% of measurement; compounds' are untested."}, "notes": ["The surface stress is rough: in our test on one face of a metal, it went from 0.8 to 1.9 N/m with the mesh and the thickness.", "The cut leaves half of one plane on each side, and a face that ends in a whole plane can have very different values.", "The cut breaks 30.0 Nb–Si (2.59 to 2.68 Å), 27.0 Nb–Nb (3.05 to 3.53 Å) and 1.5 Si–Si (2.42 Å) bonds per nm², for the two new faces together.", "The slab's two sides differ, so its energy and stress are their means, and any pair of numbers is in the order of the terminations.", "The slab is bare and stoichiometric. A learned potential (PET-OMat) chose its cut and starting positions, from which r²SCAN relaxed it, with its middle held. A reconstruction may have been missed, and no other thickness was tried."], "values": {"mean_surface_energy_J_per_m2": 2.42, "work_function_eV": [4.37, 4.72], "mean_tensile_surface_stress_averaged_over_directions_N_per_m": 2.7, "outer_atoms_move_out_from_slab_middle_A": [{"Si": -0.08}, {"Si": -0.12}]}, "structure": {"cell": {"a": 6.732, "c": 3.503}, "sites": [["Nb", "2a", 0, 0, 0], ["Nb", "4h", 0.1718, 0.6718, 0.5], ["Si", "4g", 0.3729, 0.8729, 0]], "relaxed_in": "r²SCAN", "starting_structure": "a calculated one from the Materials Project", "slab": {"atoms": 60, "thickness_A": 14.3, "surface_cell": {"a": 7.01, "b": 9.52, "gamma": 90.0}}}, "ground_state": {"method": "r²SCAN", "program": "dft", "energy_above_hull_meV_per_atom": 16, "magnetic_order": "none"}, "notes_on_the_results": {"notes": ["Another cut of this face gives 2.46 J/m², as the mean of its two sides.", "Another cut of this face gives 2.53 J/m²."]}, "run_times": {"this_property": ["The learned potential PET-OMat, screening and relaxations of candidate slabs, 4 runs (at most 112 atoms): from 28 s (1 face) to 2.8 min (11 faces) on 16 vCPUs, summing to 4.8 min.", "r²SCAN relaxation in a fixed cell, 6 runs (cell with vacuum): from 90 s (20 atoms, 66 k-points, 5 steps) to 5.8 min (60 atoms, 24 k-points, 5 steps) on 16 vCPUs, summing to 16 min.", "r²SCAN single point, 11 runs: from 8 s (10 atoms, 1,440 k-points) to 2.0 min (60 atoms, 48 k-points, cell with vacuum) on 16 vCPUs, summing to 7.7 min.", "Together these used 7.5 vCPU-hours.", "These runs were for 6 cuts of its faces together."]}}